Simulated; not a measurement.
{"formula": "Cs2IrCl5F", "space_group": "I4mm", "property": "a calculation that gave no result", "of": {"calculation": "magnetocrystalline anisotropy", "settings": {"functional": "r2SCAN", "self-consistent": false}}, "method": {"name": "magnetocrystalline anisotropy, for the crystal as relaxed in r²SCAN+rVV10", "program": "dft"}, "notes": ["The remaining notes are on the crystal's structure and ground state.", "Without a U, the gap in r²SCAN+rVV10 of a compound with moments on an open d shell can be several times too narrow.", "The magnetic orders were compared without spin–orbit coupling, which is strong on Ir, and can change which is lowest.", "r²SCAN+rVV10 can choose the wrong magnetic order, or give one to a crystal that really has none."], "structure": {"cell": {"a": 7.073, "c": 10.058}, "sites": [["Cs", "4b", 0, 0.5, 0], ["Ir", "2a", 0, 0, 0.2462], ["Cl", "2a", 0, 0, 0.0176], ["Cl", "8c", 0.2335, 0.2335, 0.251], ["F", "2a", 0, 0, 0.4404]], "relaxed_in": "r²SCAN+rVV10", "starting_structure": "a calculated one from the Alexandria database"}, "ground_state": {"method": "r²SCAN+rVV10", "program": "dft", "energy_above_hull_meV_per_atom": 13, "magnetic_order": "ferromagnetic"}, "notes_on_the_results": {"notes": ["The anisotropy is not settled, since r²SCAN loses the gap that the crystal has in its ground state; and since the spins' response to spin–orbit coupling could not be solved in second variation. The finest k-mesh has 216 points, with a smearing of 0.1 eV."]}, "run_times": {"this_calculation": ["r²SCAN single point with force-theorem magnetic anisotropy, stopped by an error (9 atoms, 4×4×4 k-mesh, spin-polarised): 63 s on 16 vCPUs (Intel Xeon).", "r²SCAN single point, 2 runs (9 atoms, spin-polarised): 65 s (4×4×4 k-mesh) and 2.7 min (6×6×6 k-mesh) on 4 vCPUs (Intel Xeon).", "pymatgen, Ewald sums of magnetic dipoles: 2 s on 4 vCPUs (AMD EPYC).", "Together these used 32 vCPU-minutes."]}}